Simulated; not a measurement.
{"formula": "NbB", "space_group": "Cmcm", "property": "sound speeds, the Debye temperature, and rough estimates of the thermal conductivity", "method": {"name": "Christoffel's equation for sound, starting from the crystal as relaxed in r²SCAN", "program": "VASP 6.6.1", "run_in": "r²SCAN", "by_quantity": ["Debye temperature, longitudinal speed of sound, transverse speed of sound: r²SCAN, from the elastic constants"], "in_general": "The elastic constants, from strained cells in the ground state's own method, give the speeds and the Debye temperature. Cahill's model gives the conductivity of a glass, and Slack's formula a rough one for the crystal, with no scattering calculated and the anharmonicity guessed from Poisson's ratio. In our test on 51 measured crystals, with r²SCAN's elastic constants, Slack's was typically off by a factor of 2.6, either way. The ground state's own program gives the stresses. Our own scripts fit the elastic constants to them, and apply the published formulas."}, "values": {"longitudinal_sound_speed_of_a_polycrystal_in_km/s": 8.56, "shear_sound_speed_of_a_polycrystal_in_km/s": 5.28, "Debye_mean_of_the_sound_speeds_in_km/s": 5.81, "highest_sound_speed_in_any_direction_in_km/s": 8.94, "lowest_sound_speed_in_any_direction_in_km/s": 4.86, "acoustic_impedance_of_a_polycrystal_in_MRayl": 64.5, "Debye_temperature_from_the_elastic_constants_in_K": 768, "least_lattice_thermal_conductivity_at_300_K_by_Cahill's_model_in_W/(m_K)": 1.5, "lattice_thermal_conductivity_at_300_K_by_Slack's_formula_in_W/(m_K)": null}, "structure": {"cell": {"a": 3.3, "b": 8.744, "c": 3.167}, "sites": [["Nb", "4c", 0, 0.1452, 0.25], ["B", "4c", 0, 0.4415, 0.25]], "relaxed_in": "r²SCAN", "starting_structure": "a measured one from the Crystallography Open Database"}, "notes_on_the_results": {"notes": ["Sound, from the elastic constants by VASP's r²SCAN: in a polycrystal 8.56 km/s lengthwise and 5.28 in shear, from a bulk modulus of 273 GPa, a shear modulus of 210 GPa and a density of 7.54 g/cm³. Its acoustic impedance is 64.5 MRayl.", "The three waves' speeds in km/s are 8.14, 5.80 and 5.38 along a; 8.49, 5.38 and 5.12 along b; 8.54, 5.80 and 5.12 along c. Over all directions they range from 4.86 to 8.94.", "Debye temperature: 768 K, from a mean speed of 5.81 km/s, which is over the single crystal's directions and weights the slowest waves most.", "Cahill's model gives 1.50 W/(m K) at 300 K for the conductivity that its lattice would have as a glass, which is roughly the least that it could have.", "In r²SCAN it is a metal, whose electrons carry and scatter heat, so Slack's estimate is left out."]}, "run_times": {"this_calculation": ["The learned potential PET-OMat, finite-difference Hessian to precondition DFT's relaxation, 6 runs (4 atoms): 10 s each on 4 vCPUs (AMD EPYC), summing to 60 s.", "VASP, r²SCAN relaxation in a fixed cell for the elastic constants, 6 runs (4 atoms, 11,132 k-points): from 11 min (2 steps) to 25 min (3 steps) on 32 vCPUs, summing to 1.7 h.", "Together these used 56 vCPU-hours."]}}